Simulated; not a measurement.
{"formula": "AgAsS2", "space_group": "P2_1", "property": "band gap", "method": {"name": "HSE06, without phonons or spin–orbit coupling, but for the values that name the coupling", "program": "dft", "known_error": "In our tests on 80 compounds of Cu or Ag, HSE06 missed the measured gap by 0.35 eV on average, and was usually too narrow."}, "notes": ["Coordinates of k are in the reciprocal axes of the conventional cell."], "caution": "The crystal's structure or ground state is in some doubt; see the notes after the results.", "structure": {"cell": {"a": 5.248, "b": 4.359, "c": 7.577, "beta": 91.95}, "sites": [["Ag", "2a", 0.1497, 0, 0.1036], ["As", "2a", 0.2792, -0.0091, 0.6134], ["S", "2a", 0.2989, 0.636, 0.3797], ["S", "2a", 0.3037, 0.6821, 0.8473]], "relaxed_in": "r²SCAN", "starting_structure": "a calculated one from the Alexandria database"}, "values": {"band_gap_eV": 1.73, "gap_type": "indirect", "valence_top_at": "zone-boundary point k = (0.5, 0, −0.5)", "conduction_bottom_at": "zone-boundary point k = (0.5, 0, 0)", "least_direct_gap_eV": 1.96, "least_direct_gap_at": "zone-boundary point k = (0.5, 0, −0.5)", "band_gap_with_spin_orbit_eV": 1.71}, "measured": ["Measured on AgAsS2 (phase not stated): band gap 2.11 eV (295 K, indirect, polarization parallel to crystal axis, indirect absorption edge).", "Measured on AgAsS2 (phase not stated): band gap 2.08 eV (295 K, indirect, polarization perpendicular to crystal axis, indirect absorption edge).", "Measured on AgAsS2 (phase not stated): smallest direct gap 2.14 eV (293 K, photoconductivity spectral maximum)."], "ground_state": {"method": "r²SCAN", "program": "dft", "energy_above_hull_meV_per_atom": 30, "band_gap_eV": 1.25, "magnetic_order": "none"}, "notes_on_the_results": {"notes": ["The gap with spin–orbit coupling is HSE06's, less the 0.02 eV that the coupling takes from the gap in r²SCAN on this structure.", "The remaining notes are on the crystal's structure and ground state.", "The crystal lies 30 meV per atom above another structure of this formula, a measured one (COD 9008166) in space group R-3."]}, "run_times": {"this_property": ["HSE06 single point with band energies (8 atoms, 90 k-points, bands at 6 k-points): 35 s on 16 vCPUs (Intel Xeon).", "r²SCAN+SOC single point with band energies (8 atoms, 60 k-points, with a search for the band edges over many further k-points): 31 s on 16 vCPUs (Intel Xeon).", "Together these used 18 vCPU-minutes.", "Of these, the runs added for a study of the band edges with spin–orbit coupling (methods run: r²SCAN+SOC) used 8.3 vCPU-minutes.", "A calculation may also rest on runs that weren't added for it."]}}